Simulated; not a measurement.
{"formula": "C18H16AuCl2N2P", "space_group": "P-1", "property": "Bader charges", "method": {"name": "r²SCAN+rVV10, with Bader's analysis of the density", "program": "our DFT code", "known_error": "In our tests on over 100 crystals, our DFT code's and VASP's mean charges of an element differed by 0.01 e in the median, and by about 0.3 e at most, in perchlorates, where our DFT code's match a calculation with all the electrons."}, "notes": ["Sites are numbered by element in the order of the structure's list, and are given only where an element's atoms differ by 0.05 e or more.", "A Bader charge is not an oxidation state: in a salt it's usually smaller, and in an alloy it also counts how the atoms share the space.", "Our own script averages the atoms' charges, and gives any maximum of the density on a bond between two like atoms of a non-metal or metalloid to those atoms.", "The values leave out spin–orbit coupling.", "The remaining notes are on the crystal's structure and ground state.", "In a crystal of molecules, the gap in r²SCAN+rVV10 was typically 35 to 45% narrower than by G₀W₀ in our tests."], "values": {"mean_charges_e": {"N": -1.31, "H": 0.1, "Au": 0.07, "C": -0.01, "P": 1.95, "Cl": -0.42}, "charges_of_unlike_sites_e": {"H1": 0.05, "H2": 0.08, "H3": 0.09, "H4": 0.49, "H5": 0.07, "H6": 0.05, "H7": 0.07, "H8": 0.05, "H9": 0.06, "H10": 0.1, "H11": 0.09, "H12": 0.07, "H13": 0.09, "H14": 0.08, "H15": 0.07, "H16": 0.06, "C1": -0.02, "C2": -0.05, "C3": -0.09, "C4": -0.03, "C5": -0.03, "C6": 1.06, "C7": -0.03, "C8": -0.03, "C9": -0.03, "C10": 0.6, "C11": -0.68, "C12": -0.06, "C13": -0.69, "C14": -0.01, "C15": 0.04, "C16": 0.0, "C17": -0.03, "C18": -0.03, "Cl1": -0.59, "Cl2": -0.26}, "mean_basin_volumes_Å3": {"N": 14.4, "H": 6.1, "Au": 31.6, "C": 11.1, "P": 9.6, "Cl": 32.3}}, "structure": {"cell": {"a": 8.987, "b": 9.762, "c": 11.22, "alpha": 102.45, "beta": 110.83, "gamma": 96.27}, "sites": [["N", "2i", 0.1137, 0.1934, 0.0458], ["N", "2i", 0.1595, 0.9887, 0.9322], ["H", "2i", 0.0318, 0.7217, 0.5282], ["H", "2i", 0.0059, 0.3587, 0.1012], ["H", "2i", 0.0165, 0.3996, 0.3161], ["H", "2i", 0.0282, 0.1253, 0.0579], ["H", "2i", 0.1172, 0.3948, 0.0061], ["H", "2i", 0.1591, 0.883, 0.4677], ["H", "2i", 0.1648, 1.0068, 0.2986], ["H", "2i", 0.2092, 0.6362, 0.4461], ["H", "2i", 0.1821, 0.1714, 0.6077], ["H", "2i", 0.2117, 0.8054, 0.8369], ["H", "2i", 0.2279, 0.8861, 0.1098], ["H", "2i", 0.2816, 0.6419, 0.088], ["H", "2i", 0.3094, 0.3295, 0.9506], ["H", "2i", 0.4501, 0.2035, 0.8228], ["H", "2i", 0.4483, 0.1875, 0.5848], ["H", "2i", 0.5, 0.3149, 0.4306], ["Au", "2i", 0.4731, 0.5529, 0.7856], ["C", "2i", 0.0844, 0.2846, 0.4626], ["C", "2i", 0.1121, 0.3537, 0.3744], ["C", "2i", 0.1156, 0.3432, 0.0833], ["C", "2i", 0.1827, 0.8286, 0.3832], ["C", "2i", 0.187, 0.8988, 0.2889], ["C", "2i", 0.1893, 0.133, 0.9684], ["C", "2i", 0.2117, 0.69, 0.3715], ["C", "2i", 0.2046, 0.2245, 0.5384], ["C", "2i", 0.2223, 0.8309, 0.1826], ["C", "2i", 0.2356, 0.9216, 0.862], ["C", "2i", 0.2463, 0.6215, 0.2647], ["C", "2i", 0.252, 0.6932, 0.1705], ["C", "2i", 0.2622, 0.3644, 0.3622], ["C", "2i", 0.2921, 0.2141, 0.9279], ["C", "2i", 0.3427, -0.0053, 0.8228], ["C", "2i", 0.3698, 0.1436, 0.8548], ["C", "2i", 0.3541, 0.2347, 0.5267], ["C", "2i", 0.3832, 0.3054, 0.4394], ["P", "2i", 0.2921, 0.4441, 0.2394], ["Cl", "2i", 0.2385, 0.5347, 0.828], ["Cl", "2i", 0.4392, 0.8999, 0.7333]], "relaxed_in": "r²SCAN+rVV10", "starting_structure": "a measured one from the Crystallography Open Database"}, "ground_state": {"method": "r²SCAN+rVV10", "program": "our DFT code", "energy_above_hull_meV_per_atom": 232, "magnetic_order": "none"}, "notes_on_the_results": {"notes": ["The remaining notes are on the crystal's structure and ground state.", "Its volume ends 6% smaller than in the measured structure from which it began. The calculation leaves out thermal and zero-point expansion."]}, "run_times": {"this_property": ["Our DFT code, r²SCAN+rVV10 single point with Bader charges (80 atoms, 48 k-points): 62 s on 16 vCPUs (Intel Xeon)."]}}